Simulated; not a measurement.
{"material": "amorphous Si₆₁Y₃₉ oxide", "nominal_atomic_percent": {"O": 64.35, "Si": 21.75, "Y": 13.9}, "how_its_cells_were_made": "The learned potential PET-MAD-S 1.6 cooled 6 melts of about 101 atoms (starting temperature 3900 to 4200 K) at 86 to 92 K/ps, with its pressure corrected to DFT's, to 45% of their starting temperature, and then to 300 K in a few ps. VASP, in r²SCAN+rVV10 without spin, then relaxed each glass's atoms and volume at 0 K. Springs kept the hot anions from pairing. So fast a quench leaves more disorder than a real glass has, and the composition may really crystallise or unmix.", "cell": "Number 5 of 6. One cell's values scatter about the glass's.", "atoms_in_the_cell": {"O": 65, "Si": 22, "Y": 14}, "structure": {"method": "A learned potential's quench, last relaxed in r²SCAN+rVV10 by our DFT code.", "cubic_cell_side_angstrom": 10.943, "positions_angstrom": {"O": [[2.18, 8.78, 3.0], [5.22, 5.31, 1.45], [7.81, 4.96, 1.89], [5.06, 2.14, 7.3], [6.25, 0.45, 10.78], [0.17, 2.95, 5.24], [3.5, 2.66, 9.77], [1.37, 10.32, 0.71], [6.64, 8.89, 5.66], [9.23, 3.93, 10.35], [3.16, 1.3, 4.1], [8.21, 2.31, 3.32], [2.13, 7.58, 7.8], [2.56, 5.13, 0.79], [0.3, 8.29, 6.48], [8.33, 6.8, 6.96], [2.91, 8.14, 5.5], [2.66, 9.21, 9.82], [8.82, 4.75, 4.14], [0.88, 0.94, 9.54], [10.49, 2.05, 7.63], [8.09, 8.43, 0.62], [0.89, 2.92, 0.86], [6.68, 3.71, 10.78], [10.34, 5.88, 0.74], [3.7, 3.94, 5.22], [4.75, 10.64, 6.1], [4.93, 6.0, 6.19], [2.26, 5.63, 6.46], [5.2, 2.48, 2.8], [9.54, 6.28, 9.09], [5.45, 8.35, 0.37], [0.95, 6.63, 4.71], [3.25, 1.04, 1.6], [7.15, 8.2, 9.08], [0.66, 4.77, 2.68], [6.96, 6.27, 10.68], [2.79, 3.49, 2.73], [3.78, 0.46, 8.5], [10.36, 9.04, 1.8], [3.86, 4.15, 7.88], [0.61, 4.79, 9.45], [8.14, 10.01, 2.73], [1.03, 10.81, 7.12], [6.39, 10.77, 8.2], [0.21, 10.33, 4.65], [1.66, 7.63, 0.63], [10.56, 1.03, 2.59], [6.47, 3.65, 4.86], [9.89, 4.59, 6.97], [7.68, 4.55, 8.36], [9.44, 10.12, 6.56], [3.68, 6.74, 3.28], [2.2, 2.21, 7.53], [8.66, 2.54, 5.79], [10.87, 9.04, 9.9], [7.65, 2.01, 9.05], [8.64, 1.55, 0.78], [4.53, 8.89, 8.03], [8.61, 10.58, 9.58], [3.79, 6.79, 9.6], [6.39, 0.29, 4.24], [4.65, 9.2, 3.85], [6.68, 6.39, 3.84], [8.97, 7.25, 2.9]], "Si": [[6.83, 7.9, 10.64], [7.99, 3.37, 4.54], [10.26, 5.29, 10.23], [4.88, 10.51, 7.73], [3.64, 2.06, 2.75], [3.27, 8.09, 8.77], [6.63, 5.07, 0.73], [7.81, 3.49, 9.61], [8.81, 8.71, 2.03], [8.05, 5.92, 3.24], [0.06, 9.87, 6.2], [3.77, 4.97, 6.5], [10.09, 3.05, 6.45], [1.28, 8.94, 10.75], [8.85, 5.54, 7.78], [3.74, 2.36, 8.17], [0.93, 1.26, 7.96], [7.21, 0.48, 9.48], [1.65, 7.28, 6.15], [3.35, 8.2, 3.95], [5.69, 9.9, 4.9], [1.69, 4.07, 1.62]], "Y": [[5.05, 1.9, 5.24], [6.83, 0.97, 1.85], [1.5, 10.9, 2.94], [10.2, 0.14, 0.14], [5.07, 5.02, 3.68], [9.24, 8.73, 8.41], [3.85, 7.07, 0.97], [9.77, 3.09, 1.75], [6.27, 7.42, 7.09], [2.64, 4.8, 9.59], [1.51, 4.45, 4.67], [0.44, 7.09, 2.44], [9.19, 0.36, 4.25], [2.87, 0.64, 10.49]]}}, "density": {"method": "The volume that VASP's r²SCAN+rVV10 gave after the learned potential's quench.", "known_error": "It was 4% from the measured density (root mean square) in 45 oxide glasses and dense films.", "g_per_cm3": 3.68}, "thermal_conductivity": {"method": "Calculated by the harmonic theory of Allen and Feldman, in r²SCAN+rVV10 without spin, by our plane-wave PAW DFT code. That relaxed the cell's atoms again at its volume, to 0.003 eV/Å, and found its force constants by perturbation theory, at 500 eV and Γ. They were interpolated to 4×4×4 wavevectors, with the long-ranged forces of the Born charges. A mode's diffusivity sums its couplings to the others by the heat flux, and we gave that sum's delta function a Gaussian's standard deviation of 1.3 meV, which is four spacings of the lower half of the modes. The modes have Bose–Einstein statistics, and the structure is frozen at every temperature. Anharmonicity, the long free paths of sound waves, any electrons' heat and a film's interfaces are left out.", "known_error": "It usually reads low, and it failed its check on films. For about 55 bulk oxide glasses at room temperature, it gave a median 0.8 of the measured value, and 0.65 to 1.1 for eight in ten. About a quarter of those were measured as diffusivities, which we multiplied by our own heat capacities. For 19 oxide and nitride films the median was 0.8 too, but that range was 0.5 to 1.6, and it predicted the changes between one laboratory's films no better than assuming none. In–Zn and In–Ga–Zn oxides read 0.45 to 0.75, and no oxide of Hf or Zr could be checked. Other temperatures are nearly unchecked, and the cold values can be much lower still, as Si₃N₄'s was at 100 K.", "at_300_k_w_per_m_k": 0.695, "along_x_y_and_z_at_300_k_w_per_m_k": [0.634, 0.745, 0.707], "by_temperature_w_per_m_k": {"100 K": 0.37, "150 K": 0.497, "200 K": 0.585, "250 K": 0.648, "300 K": 0.695, "400 K": 0.76, "500 K": 0.799, "600 K": 0.825}}, "dielectric_response": {"method": "Perturbation theory in r²SCAN+rVV10 by our DFT code, on a shifted 2×2×2 mesh, with the ions' part from the harmonic modes at Γ. One soft mode can dominate that part in a cell.", "known_error": "These weren't themselves checked against measurements. In 356 oxide cells both constants were a median 2% above those of a method in VASP, whose static constant erred by about 25% against measured oxides. That one was 1.6 to 1.8 times too high for five of nine films with much La or Zr, and only 0.4 to 0.6 of the four highest measured constants, those of Nb₂O₅, SrTa₂O₆, LaLuO₃ and a bismuth borate.", "electronic_dielectric_constant": 2.94, "static_dielectric_constant": 9.58, "mean_born_charges_e": {"O": -1.89, "Si": 3.26, "Y": 3.63}}, "run_times": ["r²SCAN+rVV10 relaxation, perturbation theory with a field and Allen–Feldman sums in our DFT code (101 atoms): 437 s on 16 vCPUs (AMD EPYC)."]}